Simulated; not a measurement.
{"formula": "CaHf2Zr3N6", "space_group": "C2/m", "property": "orbital make-up of the electronic states", "method": {"name": "r²SCAN, with Löwdin's projections of the states", "program": "our DFT code", "known_error": "In our tests on 61 crystals, our DFT code and VASP agreed within 0.05 eV on a centre and 1 point on a share nine times in ten, but another choice of orbitals often changes a share by 10 to 60% of itself, and typically moves a centre by 0.1 eV, or by 0.3 for an early metal's d and 0.7 for a metal's p."}, "notes": ["Our DFT code projects the states on free atoms' orbitals, made orthogonal by Löwdin's method, and our own script averages over energy, so counts and shares are approximate.", "A shell's centre is the mean energy of the middle 80% of its filled states, over all its element's atoms, and its marks are the means around their 10% and 90% points. Its count includes its share of the bonds, so a formally empty shell has one too.", "What a shell has below the lowest energy that is counted, as in the 2s bands of N, O and F, is left out, so its count can be short.", "Energies are from the Fermi level, and states are counted down to −12 eV. A shell may have gaps between its marks, so its centre is a mean and needn't be a level. Weight in a distant band can pull a mark far out, and the centre too.", "Densities of states are of both spins, and are converged to about 5%, except beside narrow peaks and in dips. Those at the Fermi level are averaged over about 0.1 eV, so beside a steep edge they take in its tail.", "The rest of the states lies in shells that aren't named, such as most elements' outer s, or in no orbital, as between the atoms. Most metals' empty p shells aren't projected on, so their neighbours' counts and shares take in part of that weight.", "The empty d shell of Ca is projected on for the shares, and not for the counts.", "The d shell of Ca is wide enough to take in part of the neighbours' states, so its weight at the Fermi level can be too high.", "These states are calculated without spin–orbit coupling, which would split Hf 5d."], "structure": {"cell": {"a": 14.17, "b": 3.24, "c": 6.534, "beta": 103.31}, "sites": [["Ca", "2a", 0, 0, 0], ["Hf", "4i", 0.335, 0, 0.6666], ["Zr", "2c", 0, 0, 0.5], ["Zr", "4i", 0.3362, 0, 0.1693], ["N", "4i", 0.1693, 0, 0.5786], ["N", "4i", 0.1726, 0, 0.0932], ["N", "4i", 0.496, 0, 0.7338]], "relaxed_in": "r²SCAN", "starting_structure": "a calculated one from the Alexandria database"}, "values": {"filled_shells": {"Hf 5d": {"electrons_per_atom": 2.3, "centre_eV": -4.69, "lower_mark_eV": -6.8, "upper_mark_eV": -0.8}, "Zr 4d": {"electrons_per_atom": 2.4, "centre_eV": -4.17, "lower_mark_eV": -6.6, "upper_mark_eV": -0.5}, "N 2p": {"electrons_per_atom": 4.2, "centre_eV": -4.97, "lower_mark_eV": -6.6, "upper_mark_eV": -3.4}}, "states_at_the_fermi_level_per_eV_per_atom": 0.21, "mean_states_per_eV_per_atom_in_ranges_from_the_fermi_level": {"−1.5 to 0 eV": 0.18, "−0.3 to 0 eV": 0.21, "0 to 0.3 eV": 0.25, "0 to 1.5 eV": 0.34}, "shares_at_the_fermi_level_percent": {"Zr 4d": 53, "Hf 5d": 20, "N 2p": 19, "Ca 3d": 4, "the rest": 3}, "states_at_the_fermi_level_per_eV_per_atom_of_its_element": {"Ca 3d": 0.1, "Hf 5d": 0.26, "Zr 4d": 0.45, "N 2p": 0.079}}, "ground_state": {"method": "r²SCAN", "program": "our DFT code", "energy_above_hull_meV_per_atom": 46, "magnetic_order": "none"}, "notes_on_the_results": {"notes": ["Within 1.5 eV of the Fermi level the density of states, per eV and atom and averaged over about 0.1 eV, is highest (0.39) at +1.40 eV. Within 1.5 eV of the Fermi level it is lowest (0.11) at the lower end of that range."]}, "run_times": {"this_property": ["Our DFT code, r²SCAN single point with density of states, 2 runs (12 atoms, 726 k-points, 4,851-point k-mesh for the density of states): 74 s to 2.2 min each on 16 vCPUs (AMD EPYC).", "Of these, the runs added for the analysis of the shells (methods run: r²SCAN) used 35 vCPU-minutes.", "Of these, the runs added for the analysis of the Fermi level (methods run: r²SCAN) used 20 vCPU-minutes.", "A calculation may also rest on runs that weren't added for it."]}}